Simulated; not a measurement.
{"formula": "Rb4Mg3H10", "space_group": "Cmce", "property": "point defect", "of": {"defect": "interstitial Li"}, "method": {"name": "r²SCAN supercell at one k-point, searched from several starting structures in PBEsol, corrected for its size, and set against HSE06's band edges", "program": "VASP 6.6.1, with our DFT code for the band edges and the permittivity, and pydefect 0.10.1 for the correction"}, "notes": ["Charges from +1 to −1 were calculated, in a supercell of 102 atoms whose images lie 11.4 Å apart. There, at one mean-value k-point, away from Γ, VASP relaxed eight defect structures with PBEsol, and then, with r²SCAN, the best at each charge that the defect held. A relaxation stops, often at its first step in the second functional, once it is predicted to gain under 4 meV more in the first or 8 meV in the second, and that gain is counted. One that runs out of steps may have up to 50 meV left. The size correction (after Kumagai and Oba) uses a static permittivity of 6.8 to 10.8 by axis.", "Only its likeliest places were calculated, so a lower one may have been missed. Only the nearest neighbours are listed, so longer bonds may be left out. HSE06 often makes so wide a gap too narrow, by a few tenths of an eV or, in the widest, by over 2 eV, so levels may lie further from one edge or both than is given, and one just inside the true gap may be missed. The edges' error also passes into the formation energies of charged states, and of those with a shallow or localised carrier.", "The remaining notes are on the crystal's structure and ground state.", "The gap in r²SCAN is typically 20 to 30% too narrow, by our tests."], "caution": "Some of these results are doubtful; see the notes after them.", "values": {"host_band_gap_eV": 4.46, "stable_charges": [1, 0], "further_charges_may_be_stable": true, "transition_levels": [{"charges": "+1/0", "above_valence_band_eV": null, "below_conduction_band_eV": null}], "formation_energy_with_fermi_level_at_valence_band_top_eV": {"+1": -1.73, "0": null, "-1": 6.4}, "formation_energy_with_fermi_level_in_mid_gap_eV": 0.5, "growth_for_these_energies": {"chemical_potentials_from_elements_at_0_K_eV": {"Li": -0.39}, "in_equilibrium_with": ["elemental Mg", "solid Rb₂MgH₄ (structure by analogy)", "solid LiH from the Materials Project"]}, "unpaired_electrons": {"+1": 0, "0": 1}}, "structure": {"cell": {"a": 6.004, "b": 14.091, "c": 13.393}, "sites": [["Rb", "8f", 0, 0.04, 0.3611], ["Rb", "8f", 0, 0.243, 0.1042], ["Mg", "4a", 0, 0, 0], ["Mg", "8f", 0, 0.1239, 0.844], ["H", "8e", 0.25, 0.3856, 0.25], ["H", "8f", 0, 0.0252, 0.1447], ["H", "8f", 0, 0.2426, 0.3554], ["H", "16g", 0.2135, 0.0988, 0.9616]], "relaxed_in": "r²SCAN", "starting_structure": "a calculated one from the Materials Project"}, "ground_state": {"method": "r²SCAN", "program": "our DFT code", "energy_above_hull_meV_per_atom": 0, "magnetic_order": "none"}, "notes_on_the_results": {"notes": ["Aligned by the mean electrostatic potential, HSE06's valence-band top lies 0.39 eV below r²SCAN's, and its conduction-band bottom 0.12 eV above r²SCAN's, whose gap is 3.95 eV with the supercell's settings. Unless it is said below, a deep level stays put while those edges move, so its depth changes by that edge's shift.", "It isn't known whether the defect can turn negative.", "At a charge of +1, it has 3 H at 1.81 to 1.84 Å, and one Rb atom has moved 0.8 Å away from it. At a charge of 0 the defect has the localised electron. 33% of its orbital is on one Rb, with 16% on one Li and 10% on another Rb, up to 5.9 Å away. The first Rb's 6 bonds to H, of 2.75 to 3.01 Å, change by between −0.06 and +0.18 Å. The Rb moves 0.20 Å relative to those neighbours.", "By these energies the crystal can't form from H₂ at 1000 K and 1 bar (−0.71 eV for H), so the growth that needs the least of that gas is taken, whether or not it is the best. From its element at 0 K, whatever else that would form, it costs 0.39 eV less.", "The following capture's numbers are only for information, and aren't settled, since the energy of one of its two charges isn't. At a charge of 0 the defect can capture a hole from the valence-band top, which frees 3.60 eV. The atoms then move, by 3.3 amu^½ Å in mass-weighted distance, and give 0.64 eV to phonons, so the emission peaks at 2.96 eV. Of that relaxation, 0.31 eV is the correction for the cell's size, mostly for the ions' polarisation beyond it. The motion and its forces are only those within the cell. By the forces that set off that motion, the phonons' mean energy is 89 meV, and so the Huang–Rhys factor is 7.3. That makes the band 0.56 eV wide at half its height in the cold, and 0.58 eV at 300 K. The two states' parabolas cross 3.4 eV up, which is the classical barrier to capture without light. Any error in HSE06's gap passes into these energies.", "At a charge of 0 the electron is loosely trapped. In our tests such ones came out up to 1.1 eV deeper than in HSE06, so that charge's energy and levels aren't settled.", "These numbers aren't settled, and are only for information. With the Fermi level at the valence-band top, the formation energy came out at 1.87 eV at a charge of 0. A localised carrier's energy is from an orbital of the distorted cell without it, and moves with its band edge from r²SCAN to HSE06. Counted from the valence-band top, the runs put the level (+1/0) at 3.60 eV.", "With the Fermi level less than 1.73 eV above the valence-band top its energy is below zero, so it would form until it had pushed the Fermi level back."], "on_the_method": {"known_error": "This sort of defect wasn't checked systematically, but donors' levels deeper than 0.1 eV were 0.4 eV from measured ones on average, and anion vacancies' 0.6 eV; formation energies were 0.5 eV off for Schottky and Frenkel pairs, nearly all in halides, and a like calculation of neutral oxygen vacancies was 0.8 eV off."}}, "run_times": {"this_property": ["Our DFT code, r²SCAN single point (34 atoms, 16 k-points): 17 s on 4 vCPUs (Intel Xeon).", "Our DFT code, HSE06 single point with band energies (34 atoms, 12 k-points, bands at 4 k-points): 3.0 min on 16 vCPUs (Intel Xeon).", "Our DFT code, r²SCAN single point with band energies (34 atoms, 40 k-points, bands at 4 k-points): 16 s on 16 vCPUs (Intel Xeon).", "Our DFT code, r²SCAN DFPT Γ-point phonons, permittivity and Born charges with their ground state (34 atoms, 16 k-points, further k-points of its own for the field's response): 1.7 min on 16 vCPUs (Intel Xeon).", "pydefect, finite-size charge corrections, 13 runs: 2 to 4 s each on 4 vCPUs, summing to 39 s.", "Its runs, timed or not, include those on the perfect crystal, and any on an element, but not those behind its hull of competing phases."]}}